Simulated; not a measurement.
{"formula": "Zr6MnSe2", "space_group": "P-62m", "property": "surface energy and work function", "of": {"face": "(1 1 -2 0)", "terminations": ["2 Zr, with MnSe2 at 0.93 Å beneath it as cut", "Zr, with 2 Zr at 0.29 Å beneath it as cut"]}, "method": {"name": "r²SCAN on a slab", "program": "dft", "known_error": "In our r²SCAN tests on four faces of Fe and Ni, work functions were 0.25 to 1.0 eV too low, and Fe's mean surface energy matched measurement; other magnets' are untested."}, "notes": ["The slab was started in the crystal's magnetic order, and no other was tried at the face.", "The surface stress is rough: in our test on one face of a metal, it went from 0.8 to 1.9 N/m with the mesh and the thickness.", "The moments are sizes, for each element's outermost atoms, however deep those lie. Each is within a sphere whose radius is about 0.4 of its atom's shortest bond, so a change in that bond at the face changes the value by that alone.", "The cut breaks 21.1 Zr–Zr (3.10 to 3.28 Å), 16.9 Zr–Se (2.87 to 2.90 Å) and 2.1 Zr–Mn (3.13 Å) bonds per nm², for the two new faces together.", "The slab's two sides differ, so its energy and stress are their means, and any pair of numbers is in the order of the terminations.", "The slab is bare and stoichiometric. A learned potential (PET-OMat) chose its cut and starting positions, from which r²SCAN relaxed it, with its middle held. A reconstruction may have been missed, and no other thickness was tried.", "The remaining notes are on the crystal's structure and ground state.", "r²SCAN can give a metal moments that are too large, or that the real one lacks, and can choose the wrong order."], "structure": {"cell": {"a": 7.495, "c": 3.649}, "sites": [["Zr", "3f", 0.4174, 0, 0], ["Zr", "3g", 0.7523, 0, 0.5], ["Mn", "1a", 0, 0, 0], ["Se", "2d", "1/3", "2/3", 0.5]], "relaxed_in": "r²SCAN", "starting_structure": "a calculated one from the Alexandria database", "slab": {"atoms": 27, "thickness_A": 11.2, "surface_cell": {"a": 3.65, "b": 12.98, "gamma": 90.0}}}, "values": {"mean_surface_energy_J_per_m2": 1.32, "work_function_eV": [2.98, 3.47], "mean_tensile_surface_stress_averaged_over_directions_N_per_m": 1.6, "outer_atoms_move_out_from_slab_middle_A": [{"Zr": -0.04}, {"Zr": 0.17}], "moment_within_spheres_of_topmost_atoms_μB": [{"Mn": 2.08}, {"Mn": 2.51}], "their_moment_within_spheres_in_the_crystal_μB": [{"Mn": 2.47}, {"Mn": 2.47}]}, "ground_state": {"method": "r²SCAN", "program": "dft", "energy_above_hull_meV_per_atom": 46, "magnetic_order": "ferromagnetic"}, "run_times": {"this_property": ["The learned potential PET-OMat, first guess at the structure, which DFT may not use (9 atoms): 11 s on 4 vCPUs (AMD EPYC).", "The learned potential PET-OMat, screening and relaxations of candidate slabs, 3 runs (at most 96 atoms): from 50 s (1 face) to 4.1 min (9 faces) on 16 vCPUs, summing to 6.0 min.", "r²SCAN relaxation in a fixed cell, 3 runs (spin-polarised, cell with vacuum): from 86 s (27 atoms, 30 k-points, 5 steps) to 3.7 min (27 atoms, 25 k-points, 7 steps) on 16 vCPUs, summing to 6.9 min.", "r²SCAN single point, 6 runs (spin-polarised): from 47 s (9 atoms, 1,152 k-points) to 3.4 min (27 atoms, 75 k-points, cell with vacuum) on 16 vCPUs (Intel Xeon), summing to 11 min.", "Together these used 6.3 vCPU-hours.", "These runs were for 3 cuts of its faces together."]}}